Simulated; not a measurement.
{"formula": "Hf2NbPd9", "space_group": "P4/mmm", "property": "magnetic ground state among collinear orders", "method": {"name": "r²SCAN", "program": "dft", "known_error": "On metals with no moment on V to Ni or in an f shell in our tests, it told rightly whether a magnet has a net moment or is an antiferromagnet in 4 of 7, gave moments to 7 of 18 that have no magnetic order, and made weak magnets' moments several times too large. Its competing phases and elements may have used any of our builds. Put on one zero, their energies agreed within 0.13 meV per atom in nine of ten, but about one magnetic run in fifty ended in another state."}, "notes": ["The moments are spins alone, and a site's is that within a sphere whose radius is about 0.4 of its atom's shortest bond.", "A label such as Pd4 counts that element's sites, in the structure's order.", "The values with spin–orbit coupling rest on a further run, with no atom moved and the spins started along c. All the others leave it out.", "The polarisation is averaged over about 0.1 eV.", "r²SCAN can give a metal moments that are too large, or that the real one lacks, and can choose the wrong order."], "caution": "Some of these results are doubtful; see the notes after them.", "values": {"magnetic_order": "ferromagnetic", "kind_of_order_is_decided_in_this_method": false, "net_moment_μB_per_formula_unit": 1.24, "magnetisation_T": 0.077, "site_moments_μB": {"Nb": 0.79, "Pd4": 0.05}, "spin_polarisation_at_fermi_level_percent": 86, "with_spin_orbit": {"sizes_of_spin_moments_μB": {"Nb": 0.77}, "net_spin_moment_μB_per_formula_unit": 1.18}, "without_it_on_the_same_k_points": {"sizes_of_spin_moments_μB": {"Nb": 0.78}, "net_spin_moment_μB_per_formula_unit": 1.21}, "list_of_orders": [{"order": "parallel spins", "energy_meV_per_magnetic_atom": 0}, {"order": "spins opposed in all of the Nb–Nb pairs at 3.97 Å and none at 11.94 Å", "energy_meV_per_magnetic_atom": 2.3}, {"order": "spins opposed in none of the Nb–Nb pairs at 3.97 Å and all at 11.94 Å", "energy_meV_per_magnetic_atom": 3.2}, {"order": "spins opposed in all of the Nb–Nb pairs at 3.97 Å and all at 11.94 Å", "energy_meV_per_magnetic_atom": 3.5}]}, "structure": {"cell": {"a": 3.969, "c": 11.938}, "sites": [["Hf", "2g", 0, 0, 0.3322], ["Nb", "1a", 0, 0, 0], ["Pd", "1c", 0.5, 0.5, 0], ["Pd", "2e", 0, 0.5, 0.5], ["Pd", "2h", 0.5, 0.5, 0.3331], ["Pd", "4i", 0, 0.5, 0.1664]], "relaxed_in": "r²SCAN", "starting_structure": "a calculated one from the Alexandria database"}, "ground_state": {"method": "r²SCAN", "program": "dft", "energy_above_hull_meV_per_atom": 67}, "notes_on_the_results": {"notes": ["By their coarse meshes of k-points, the list's energies can be several meV off.", "The magnetic order is undecided, since the lowest states are too close to rank with confidence. One of them has opposed spins and no net moment, and the values are for another.", "This is the lowest state found from eight collinear starts. The list's distances and energies, per Nb, are from rougher runs with fewer k-points, on the structure relaxed from parallel spins. With the full k-points, and relaxed only where that promised a gain, the best other state lies 0.5 meV per Nb higher. The list leaves out further states, from +24 up."]}}